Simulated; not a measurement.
{"formula": "GdMgFe2O6", "space_group": "P1", "property": "refractive index and optical absorption", "method": {"name": "r²SCAN+U by independent particles, moved to HSE06's gap, without excitons, local fields, phonons or spin–orbit coupling", "program": "dft", "known_error": "We have no test on magnets, and in our tests on 54 other crystals with direct gaps over 1.2 eV, it missed the refractive index measured below the gap by 3% on average."}, "notes": ["HSE06 can hold up moments and open a false gap in a compound that is really a metal, as many with one d electron or a mixed valence are.", "The onsets share the error of HSE06's gap. In our tests on 44 magnetic insulators of 3d metals, HSE06 missed the measured gap, mostly an edge of absorption, by 0.7 eV on average, and was usually too wide.", "Coordinates of k are in the reciprocal axes of the conventional cell.", "The remaining notes are on the crystal's structure and ground state.", "In our tests on oxides, the gap in r²SCAN with a U missed measured ones by 0.5 eV on average, and was about as often too wide as too narrow.", "r²SCAN+U can choose the wrong magnetic order, or give one to a crystal that really has none."], "caution": "Some of these results are doubtful; see the notes after them.", "values": {"refractive_index_at_long_wavelengths": 2.7, "electronic_permittivity": 7.28, "refractive_index_at_589_nm": 2.92, "refractive_index_at_589_nm_by_polarisation": {"at 41° from b": 2.29, "at 44° from a": 3.01, "at 32° from c": 3.38}, "birefringence_at_long_wavelengths": 0.23, "birefringence_at_589_nm": 1.089, "abbe_number": null, "onset_of_direct_absorption_at_1_per_μm_eV": 1.51, "onset_above_band_gap_eV": 0.23, "onset_of_direct_absorption_at_10_per_μm_eV": 1.72, "direct_absorption_at_589_nm_per_μm": 23, "efficiency_of_an_ideal_solar_cell_0.5_μm_thick_by_direct_absorption_percent": 27.0}, "structure": {"cell": {"a": 5.182, "b": 5.518, "c": 7.439, "alpha": 91.27, "beta": 90.02, "gamma": 90.13}, "sites": [["Gd", "1a", 0, 0, 0], ["Gd", "1a", 0.5005, 0.3586, 0.5042], ["Mg", "1a", 0.4602, 0.4975, 0.9951], ["Mg", "1a", 0.9596, 0.8587, 0.5161], ["Fe", "1a", 0.4823, 0.9237, 0.7492], ["Fe", "1a", 0.4866, 0.9157, 0.2543], ["Fe", "1a", 0.9824, 0.4352, 0.7547], ["Fe", "1a", 0.9864, 0.4427, 0.2498], ["O", "1a", 0.0805, 0.4762, 0.4917], ["O", "1a", 0.1795, 0.7304, 0.8034], ["O", "1a", 0.2019, 0.7272, 0.1869], ["O", "1a", 0.2799, 0.2537, 0.1905], ["O", "1a", 0.2997, 0.245, 0.8099], ["O", "1a", 0.3471, 0.9574, 0.4886], ["O", "1a", 0.5825, 0.8775, 0.0127], ["O", "1a", 0.6843, 0.6335, 0.6953], ["O", "1a", 0.7002, 0.6281, 0.3153], ["O", "1a", 0.7793, 0.1039, 0.3131], ["O", "1a", 0.7988, 0.1175, 0.6948], ["O", "1a", 0.8498, 0.4024, 0.0132]], "relaxed_in": "r²SCAN+U (U = 2.5 eV on Fe)", "starting_structure": "a guess, made by putting other elements into a known structure and scaling its cell"}, "ground_state": {"method": "r²SCAN+U", "program": "dft", "energy_above_hull_meV_per_atom": 92, "magnetic_order": "ferrimagnetic", "kind_of_order_is_decided_in_this_method": false}, "notes_on_the_results": {"notes": ["Every transition is moved up by 0.93 eV, which makes the least direct gap 1.32 eV, as in HSE06. The band gap in HSE06 is 1.28 eV, and without phonons nothing is absorbed between the two.", "The transition across r²SCAN+U's least direct gap, at the zone-boundary point k = (0.5, 0, 0), is forbidden or nearly so: its Kane energy 2|p|²/m is under 0.01 eV. No transition at that point up to 3.0 eV higher has a mean Kane energy of 1 eV.", "Some polarisation reaches 1 per μm at 1.50 eV, and at 1.58 eV all of them do, a spread of 0.09 eV. The first polarisation lies at 17° from a and the last at 53° from a, 70° apart.", "Up to 8 eV, the mean ε₂, smoothed by 0.1 eV, has peaks of 6.6 at 2.2 eV, 5.6 at 3.9 eV and 5.9 at 5.0 eV.", "Light of 589 nm lies above the direct gap, so the index there is the real part of a complex one, which we haven't tested and which can change fast with the wavelength. The mean index doesn't rise from 656 nm to 486, where it is 3.31 and 2.15, so it has no Abbe number.", "Sunlight (AM1.5G) offers 36.3 mA/cm² above the band gap of 1.28 eV, of which a film 500 nm thick on a mirror, with no reflection at its front, absorbs 29.9. With only the radiative loss of a perfect absorber with that gap, a film's efficiency would be 27.0%. That is as uncertain as the absorption near the edge.", "The shift exceeds the gap that it corrects, so the strength of the absorption near the edge is uncertain. Where that absorption is strong, the index is uncertain too, even at long wavelengths. In a magnet one shift for all transitions is crude, and those within an ion's own shell, which colour many such crystals, are missing. r²SCAN+U misplaces the f levels of Gd, so the transitions from or to them are unreliable.", "The remaining notes are on the crystal's structure and ground state.", "The crystal's relaxation began in space group Pmn2_1 with 20 atoms in the primitive cell, and didn't keep that symmetry.", "The magnetic order is undecided, since the runs disagree on how the lowest states rank.", "Against the structure on which the magnetic orders were first compared, the lowest one's relaxation strains the crystal by up to 1.9% and shifts atoms by up to 0.11 Å."]}, "run_times": {"this_property": ["HSE06 single point with band energies (20 atoms, 32 k-points, bands at 5 k-points, spin-polarised): 2.4 min on 16 vCPUs (Intel Xeon).", "r²SCAN+U single point with independent-particle optics (20 atoms, 420 k-points, 210-point k-mesh for the optics, 194 bands, k·p interpolation between the k-points, spin-polarised): 6.2 min on 16 vCPUs (Intel Xeon).", "r²SCAN+U single point with independent-particle optics (20 atoms, 420 k-points, 1 k-point for the optics, 67 empty bands, spin-polarised): 14 min on 16 vCPUs (Intel Xeon).", "Together these used 6.1 vCPU-hours."]}}